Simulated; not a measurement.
{"material": "amorphous SiO₂/largely crystalline HfO₂ with an oxide layer of 75% Gd and 25% In", "family": "dipole layers between amorphous silica and largely crystalline hafnia", "design": {"dopant": "Gd", "codopant": "In", "share": 25}, "added_cations_1e14_per_cm2": {"Gd": 5.44, "In": 1.81}, "method": "Learned potentials made this structure. NEP89 quenched the two films, and PET-MAD relaxed them, and then, with every mass set to 25 u, melted the middle of the stack at 5000 K, held it at 3200 K for 4.5 ps, cooled it to 1400 K in 9 ps and then to 100 K, and relaxed it. r²SCAN in VASP at 420 eV (PAW, Γ point, dipole correction) then relaxed it for up to 12 steps, towards 0.12 eV/Å. Atoms tagged 0 stayed where the potentials put them, and those tagged 2 moved as one body. A threshold shift is the vacuum step of a blank, which is the same stack with a layer of HfO₂, less this stack's. The learned potential is poor for open 4f shells, so it melted Y in place of Gd, and only the DFT relaxation tells the two apart. There Gd is trivalent, with its 4f electrons held in the core, so their levels are left out of the gap. Our DFT code has no PAW file of Eu, Gd or Yb with 4f in the core, so VASP calculated these cells. The undoped ones are our DFT code's.", "check_against_measurements": "This method missed its check: for six elements, differences between mean shifts were 0.32 V off, where 0.25 was allowed and predicting no change gives 0.44. That supports a large change's direction, and not its size. The other quantities are unchecked. Measured with Gd alone, in other stacks: about −0.35 V from a cap of unknown dose, though +0.11 V without the gate's silicon overlayer (Caraveo-Frescas et al., Applied Physics Letters, 2012). No measured shift was compared for In.", "limits": "There is no silicon channel, gate metal or fixed charge, and the layer was put at the interface by hand. The potentials have no explicit long-range electrostatics. PET-MAD's energies favour large dipoles more than r²SCAN's do, so it probably exaggerates differences between layers. The slab's free faces can set its gap. The melt's height is fixed by an assumed volume for each oxide, which the added thickness mostly repeats.", "note": "This is one small glass. Its step scatters from glass to glass by 0.6 to 1.2 V, depending on the layer, so only the mean of many is a prediction. A state's shares are of its weight inside VASP's PAW spheres, and another division would give other shares.", "zero_of_the_shifts": "The blank only adds HfO₂ to HfO₂, which should shift nothing, yet its vacuum step lies 0.26 ± 0.05 V from that of the stack with no layer, for an unknown cause. So the zero of these shifts is unsure by about that much, and those from the blank were mostly more negative than the measured ones.", "threshold_shift_of_all_cells_V": {"mean": -0.324, "standard_error": 0.075, "cells": 127, "mean_from_the_stack_with_no_layer": -0.064}, "r2SCAN": {"vacuum_step_hafnia_less_silica_eV": -0.368, "slab_gap_eV": 3.305, "highest_filled_state_shares": {"Si": 0.0, "O": 0.95, "Hf": 0.05, "In": 0.0, "Gd": 0.0}, "lowest_empty_state_shares": {"Si": 0.04, "O": 0.4, "Hf": 0.02, "In": 0.49, "Gd": 0.05}, "threshold_shift_V": -1.484, "largest_force_left_eV_per_angstrom": 0.203, "dopants": {"Gd": {"effective_coordination_number": 5.41, "oxygen_bond_angstrom": 2.342, "share_of_its_oxygens_on_Si": 0.24, "share_of_its_oxygens_on_Hf": 0.8}, "In": {"effective_coordination_number": 4.15, "oxygen_bond_angstrom": 2.107, "share_of_its_oxygens_on_Si": 0.67, "share_of_its_oxygens_on_Hf": 0.44}}, "Si_O_Si_bridges": 43, "oxygens_on_one_Si": 10, "O_O_bonds": 0}, "structure_from_the_learned_potentials": {"cell_angstrom": [10.5, 10.5, 29.0], "elements": "Si Si Si O O O O O Si O O O O O O O O O Si O Si O O O Si O O O O O Si O Si O O Si Si O Si Si Si O O O Si O O O Si O O Si O Si Si O O O O O O O O Si O O O Si Si O Si Si Hf O O Hf Hf O Hf O O O O O O Hf O Hf O Hf Hf O O Hf Hf O O O O Hf O O Hf O O O O Hf Hf Hf O Hf O O O O O Hf O O O O O Hf O Hf Hf O Hf O O O Hf O Hf O O O O O Hf O O O O In O Gd O In O Gd O Gd O O O O Gd O O Gd Gd O", "tags": "10100011001001011011010010101011010110001111011001101101000110010101100012212221222112122222121212221112112111221111212111212122111122222121112111111111111111111111", "positions_angstrom": [[5.104, 10.107, 11.23], [5.356, 6.507, 5.825], [5.509, 1.647, 9.173], [4.18, 5.397, 5.664], [1.628, 4.806, 5.592], [1.114, 8.47, 7.759], [4.968, 2.592, 10.368], [5.706, 3.301, 12.937], [8.049, 5.33, 6.037], [6.78, 2.412, 8.49], [8.566, 10.184, 12.007], [6.089, 2.103, 5.973], [2.906, 4.525, 7.888], [0.924, 3.209, 9.767], [0.042, 10.028, 5.96], [10.365, 1.494, 12.887], [7.021, 5.766, 10.526], [6.75, 5.894, 5.232], [3.084, 5.569, 9.116], [6.136, 9.114, 12.026], [1.043, 8.726, 6.167], [5.408, 7.705, 9.836], [2.514, 9.02, 5.608], [9.442, 9.755, 8.293], [0.585, 1.673, 9.477], [4.476, 9.098, 7.511], [3.599, 9.534, 10.88], [7.927, 3.803, 6.545], [4.862, 0.851, 12.28], [8.487, 1.21, 6.742], [0.493, 4.627, 10.36], [1.854, 0.862, 10.079], [0.017, 8.71, 8.917], [0.094, 4.705, 11.935], [3.513, 2.834, 5.951], [4.62, 2.446, 11.956], [9.137, 1.172, 11.825], [0.571, 7.324, 5.506], [4.574, 1.642, 6.324], [4.758, 7.742, 8.345], [7.309, 3.117, 13.325], [9.726, 1.333, 10.326], [5.815, 0.205, 9.89], [7.949, 2.225, 12.125], [0.358, 5.767, 5.946], [1.715, 5.615, 10.012], [0.893, 9.019, 10.25], [5.62, 6.753, 7.408], [9.351, 6.058, 8.471], [1.644, 10.122, 12.487], [9.486, 5.0, 9.725], [4.083, 9.208, 5.93], [4.399, 5.276, 10.006], [0.84, 0.369, 13.693], [9.804, 0.37, 7.164], [9.601, 7.43, 9.289], [4.896, 7.964, 5.206], [0.142, 5.61, 7.566], [4.504, 1.344, 7.929], [7.374, 9.34, 14.304], [5.104, 6.363, 12.284], [0.369, 1.413, 7.869], [4.37, 0.25, 5.507], [5.503, 6.269, 10.736], [9.456, 5.36, 5.21], [1.814, 1.356, 14.524], [3.315, 7.041, 8.512], [2.027, 9.981, 10.928], [7.625, 9.061, 12.724], [8.207, 6.273, 7.357], [3.06, 4.377, 6.265], [7.349, 2.369, 6.954], [1.118, 5.141, 19.567], [9.859, 5.18, 23.738], [6.362, 7.987, 23.793], [8.966, 7.839, 18.769], [1.113, 9.138, 23.362], [9.861, 10.43, 23.739], [8.11, 3.887, 23.367], [5.154, 7.262, 15.007], [1.111, 7.668, 21.972], [1.109, 5.143, 21.78], [2.86, 5.18, 23.734], [9.645, 3.942, 19.785], [8.55, 7.694, 12.761], [2.861, 1.304, 22.264], [8.167, 1.197, 17.954], [8.113, 9.137, 23.367], [6.358, 2.737, 23.794], [6.36, 1.301, 22.269], [1.11, 3.888, 23.362], [8.108, 2.416, 21.98], [6.236, 8.777, 16.853], [2.862, 6.554, 22.264], [8.045, 0.176, 19.664], [4.619, 10.393, 21.781], [6.04, 4.736, 15.819], [2.862, 7.99, 23.789], [4.616, 5.144, 21.782], [4.611, 3.888, 23.364], [4.678, 0.925, 18.118], [5.958, 3.769, 19.046], [1.186, 10.446, 19.563], [8.111, 7.667, 21.978], [0.553, 7.091, 15.07], [6.358, 1.257, 20.194], [8.11, 5.14, 21.784], [9.451, 8.113, 15.049], [2.022, 4.456, 16.445], [4.506, 2.187, 19.632], [4.613, 7.668, 21.976], [9.859, 1.302, 22.266], [2.393, 9.114, 18.714], [5.225, 0.838, 15.516], [8.37, 3.671, 17.508], [6.391, 6.116, 20.237], [8.11, 10.391, 21.784], [6.279, 6.608, 16.582], [6.36, 5.178, 23.741], [7.276, 8.915, 19.209], [8.032, 4.584, 13.346], [2.786, 6.335, 20.177], [1.109, 10.393, 21.78], [5.439, 9.37, 15.212], [9.864, 7.989, 23.79], [4.544, 5.462, 19.624], [4.614, 9.138, 23.364], [1.109, 2.417, 21.972], [9.883, 2.445, 18.379], [8.095, 6.689, 15.524], [9.879, 8.339, 17.064], [10.04, 6.504, 19.907], [6.362, 6.551, 22.268], [4.611, 2.418, 21.974], [9.86, 6.552, 22.265], [6.361, 10.428, 23.742], [2.862, 10.43, 23.732], [3.415, 3.115, 16.727], [2.859, 2.74, 23.788], [0.939, 3.737, 18.081], [7.786, 4.746, 19.46], [0.932, 1.023, 17.892], [9.861, 2.739, 23.791], [2.819, 1.17, 20.171], [9.859, 1.307, 20.102], [8.59, 5.827, 11.784], [9.884, 9.389, 19.617], [3.035, 1.051, 16.434], [4.816, 6.772, 18.067], [4.787, 5.382, 14.044], [0.386, 3.936, 15.363], [6.418, 2.355, 16.723], [3.327, 3.854, 19.54], [1.457, 3.482, 13.427], [3.187, 3.01, 12.302], [7.608, 2.63, 14.837], [1.803, 6.059, 17.706], [3.558, 9.272, 16.27], [1.688, 8.015, 16.788], [2.856, 4.85, 14.58], [10.486, 9.837, 14.555], [4.707, 9.084, 18.454], [8.766, 4.593, 15.544], [7.822, 6.216, 18.094]]}, "structure_after_r2SCAN": {"cell_angstrom": [10.5, 10.5, 29.0], "elements": "Si Si Si O O O O O Si O O O O O O O O O Si O Si O O O Si O O O O O Si O Si O O Si Si O Si Si Si O O O Si O O O Si O O Si O Si Si O O O O O O O O Si O O O Si Si O Si Si Hf O O Hf Hf O Hf O O O O O O Hf O Hf O Hf Hf O O Hf Hf O O O O Hf O O Hf O O O O Hf Hf Hf O Hf O O O O O Hf O O O O O Hf O Hf Hf O Hf O O O Hf O Hf O O O O O Hf O O O O In O Gd O In O Gd O Gd O O O O Gd O O Gd Gd O", "tags": "10100011001001011011010010101011010110001111011001101101000110010101100012212221222112122222121212221112112111221111212111212122111122222121112111111111111111111111", "positions_angstrom": [[4.975, 10.168, 11.202], [5.356, 6.507, 5.825], [5.497, 1.673, 9.17], [4.18, 5.397, 5.664], [1.628, 4.806, 5.592], [1.114, 8.47, 7.759], [4.914, 2.639, 10.316], [5.666, 3.334, 12.848], [8.049, 5.33, 6.037], [6.78, 2.412, 8.49], [8.313, 10.227, 11.789], [6.089, 2.103, 5.973], [2.906, 4.525, 7.888], [0.924, 3.219, 9.773], [0.042, 10.028, 5.96], [10.206, 1.302, 12.851], [7.058, 5.783, 10.392], [6.75, 5.894, 5.232], [3.081, 5.568, 9.112], [5.908, 9.167, 12.084], [1.043, 8.726, 6.167], [5.428, 7.724, 9.814], [2.514, 9.02, 5.608], [9.442, 9.755, 8.293], [0.556, 1.695, 9.473], [4.476, 9.098, 7.511], [3.534, 9.52, 10.788], [7.927, 3.803, 6.545], [4.654, 0.921, 12.209], [8.487, 1.21, 6.742], [0.481, 4.641, 10.346], [1.797, 0.87, 10.102], [0.017, 8.71, 8.917], [0.053, 4.757, 11.905], [3.513, 2.834, 5.951], [4.544, 2.535, 11.902], [9.011, 1.169, 11.734], [0.571, 7.324, 5.506], [4.574, 1.642, 6.324], [4.758, 7.742, 8.345], [7.265, 3.202, 13.245], [9.67, 1.368, 10.268], [5.786, 0.242, 9.911], [7.92, 2.312, 12.043], [0.358, 5.767, 5.946], [1.714, 5.619, 10.004], [0.852, 9.012, 10.257], [5.62, 6.753, 7.408], [9.351, 6.058, 8.471], [1.637, 10.06, 12.48], [9.483, 4.977, 9.685], [4.083, 9.208, 5.93], [4.42, 5.272, 9.954], [0.776, 0.291, 13.654], [9.804, 0.37, 7.164], [9.604, 7.427, 9.284], [4.896, 7.964, 5.206], [0.142, 5.61, 7.566], [4.504, 1.344, 7.929], [7.305, 9.462, 14.21], [5.176, 6.344, 12.199], [0.369, 1.413, 7.869], [4.37, 0.25, 5.507], [5.541, 6.26, 10.653], [9.456, 5.36, 5.21], [1.701, 1.388, 14.389], [3.315, 7.041, 8.512], [1.982, 9.975, 10.916], [7.455, 9.13, 12.628], [8.207, 6.273, 7.357], [3.06, 4.377, 6.265], [7.349, 2.369, 6.954], [0.817, 5.341, 19.374], [9.572, 5.315, 23.481], [6.075, 8.122, 23.536], [8.635, 7.999, 18.596], [0.825, 9.273, 23.106], [9.574, 10.565, 23.482], [7.822, 4.023, 23.11], [4.898, 7.372, 14.787], [0.824, 7.803, 21.715], [0.822, 5.279, 21.523], [2.572, 5.316, 23.477], [9.353, 4.104, 19.592], [8.392, 7.786, 12.636], [2.574, 1.44, 22.007], [7.912, 1.392, 17.748], [7.826, 9.272, 23.11], [6.07, 2.873, 23.537], [6.073, 1.436, 22.012], [0.823, 4.023, 23.105], [7.821, 2.552, 21.724], [5.948, 8.854, 16.648], [2.574, 6.689, 22.007], [7.772, 0.361, 19.428], [4.332, 10.529, 21.524], [5.738, 4.819, 15.65], [2.574, 8.126, 23.532], [4.329, 5.28, 21.525], [4.324, 4.023, 23.107], [4.44, 0.958, 17.955], [5.693, 3.915, 18.832], [0.875, 10.609, 19.316], [7.824, 7.802, 21.721], [-0.1, 6.799, 14.93], [6.083, 1.414, 19.957], [7.823, 5.276, 21.527], [9.073, 8.185, 14.937], [1.888, 4.497, 16.41], [4.236, 2.308, 19.387], [4.326, 7.804, 21.719], [9.571, 1.437, 22.01], [2.069, 9.378, 18.299], [5.037, 0.912, 15.334], [8.149, 3.9, 17.342], [6.11, 6.274, 19.986], [7.823, 10.527, 21.527], [5.958, 6.707, 16.381], [6.073, 5.313, 23.484], [6.965, 9.106, 19.004], [7.972, 4.673, 13.252], [2.511, 6.48, 19.937], [0.822, 10.528, 21.523], [5.165, 9.478, 15.008], [9.577, 8.125, 23.533], [4.272, 5.566, 19.409], [4.327, 9.273, 23.108], [0.821, 2.552, 21.716], [9.606, 2.637, 18.184], [7.692, 6.846, 15.312], [9.56, 8.412, 16.89], [9.717, 6.668, 19.706], [6.075, 6.687, 22.011], [4.324, 2.554, 21.718], [9.573, 6.688, 22.009], [6.074, 10.563, 23.486], [2.575, 10.566, 23.476], [3.26, 3.12, 16.66], [2.572, 2.875, 23.531], [0.725, 3.879, 17.998], [7.514, 4.903, 19.224], [0.613, 1.214, 17.679], [9.574, 2.875, 23.534], [2.531, 1.299, 19.912], [9.583, 1.463, 19.872], [8.566, 5.9, 11.725], [9.583, 9.564, 19.356], [2.707, 1.025, 16.406], [4.497, 6.851, 17.841], [4.581, 5.431, 13.904], [0.315, 3.886, 15.343], [6.134, 2.552, 16.494], [3.071, 3.982, 19.326], [1.348, 3.504, 13.398], [3.154, 3.194, 12.251], [7.551, 2.734, 14.748], [1.504, 6.205, 17.486], [3.318, 9.346, 15.909], [1.403, 8.12, 16.432], [2.658, 4.971, 14.541], [10.609, 9.668, 14.598], [4.523, 9.174, 18.324], [8.768, 4.887, 15.429], [7.539, 6.396, 17.862]]}, "run_times": ["melt and quench of 2 cells with the learned potential PET-MAD, 64 runs (164 atoms): 2,525 to 8,018 s each on 4 vCPUs (AMD EPYC, Intel Xeon).", "r²SCAN relaxation in VASP, 128 runs (164 atoms): 1,011 to 12,956 s each on 16 vCPUs (AMD EPYC, Intel Xeon).", "HSE06 single point in VASP, 4 runs (164 atoms): 1,352 to 2,880 s each on 16 vCPUs (AMD EPYC)."]}